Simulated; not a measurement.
{"formula": "La4AlSn3", "space_group": "Pmm2", "property": "plasma frequency and Fermi velocity", "method": {"name": "r²SCAN", "program": "The DFT code and BoltzTraP2 26.3.1", "known_error": "In our tests on 28 metals, its plasma frequencies missed the measured ones by 13% in the median and were mostly too high, most of all in the magnets Fe and FeSn, at 1.7 and 2.6 times the measured."}, "notes": ["BoltzTraP2 interpolated the bands from 550 irreducible k-points. The sums over the Fermi surface are at 300 K, without spin–orbit coupling. The plasma frequency is Drude's, unscreened. All electrons are taken to have one mean free path λ, which isn't calculated. Correlations that make electrons heavier are left out.", "These are the figures of the magnetic order that is given, and can change much with that order."], "caution": "The crystal's structure or ground state is in some doubt; see the notes after the results.", "values": {"plasma_frequency_eV": 2.06, "rms_fermi_velocity_1e5_m_per_s": 3.13, "resistivity_times_mean_free_path_1e-16_ohm_m2": 39.7, "lowest_plasma_frequency_eV": 0.82, "highest_plasma_frequency_eV": 3.21, "resistivity_times_mean_free_path_along_best_axis_1e-16_ohm_m2": 17.0, "resistivity_times_mean_free_path_along_worst_axis_1e-16_ohm_m2": 237}, "structure": {"cell": {"a": 4.429, "b": 4.779, "c": 11.985}, "sites": [["La", "1a", 0, 0, 0], ["La", "1b", 0, 0.5, 0.4921], ["La", "1c", 0.5, 0, 0.7149], ["La", "1d", 0.5, 0.5, 0.2187], ["Al", "1a", 0, 0, 0.2817], ["Sn", "1b", 0, 0.5, 0.7711], ["Sn", "1c", 0.5, 0, 0.4287], ["Sn", "1d", 0.5, 0.5, 0.9392]], "relaxed_in": "r²SCAN", "starting_structure": "a calculated one from the Alexandria database"}, "ground_state": {"method": "r²SCAN", "program": "dft", "energy_above_hull_meV_per_atom": 39, "magnetic_order": "antiferromagnetic"}, "notes_on_the_results": {"notes": ["The plasma frequency is 3.21 eV along a, 1.29 along b and 0.82 along c, with a root mean square of 2.06. On their own k-mesh, these sums have 0.52 states per eV and atom at the Fermi level.", "The resistivity times λ is 17.0 × 10⁻¹⁶ Ω m² along a, 80.0 along b and 237 along c, with a harmonic mean of 39.7.", "The remaining notes are on the crystal's structure and ground state.", "DFT often gives a metal weak moments that the real one lacks, so this one's may not be real."]}, "run_times": {"this_property": ["r²SCAN single point with band energies, 7 runs (16 atoms, 216 k-points, spin-polarised): from 54 s (bands at 45 k-points) to 3.9 min (bands at 550 k-points) on 16 vCPUs (AMD EPYC), summing to 18 min.", "BoltzTraP2, band interpolation and Boltzmann transport, 4 runs (16 atoms, 20 bands): from 4 s (222 irreducible k-points) to 8 s (550 irreducible k-points) on 4 vCPUs (AMD EPYC), summing to 23 s.", "Together these used 4.9 vCPU-hours."]}}